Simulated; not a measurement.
{"formula": "Nb2AlC", "space_group": "P6_3/mmc", "property": "the elastic constants, and the bulk, shear and Young's moduli", "method": {"name": "small strains, starting from the crystal as relaxed in PBE", "program": "our DFT code", "run_in": "PBE", "as_run": ["Our DFT code strained the relaxed crystal, in PBE."], "in_general": "The cell is strained slightly along each independent direction, its atoms are relaxed, and the elastic constants are read from the stresses, in the ground state's own method and magnetic order. The moduli are Hill's means for a dense polycrystal at 0 K. They say how a perfect crystal gives at first, and nothing of when it yields or breaks. Our DFT code, VASP or ABINIT gives the forces and stresses, and our own scripts fit the constants to them. Outside our DFT code they also relax the atoms, and they correct VASP's stress for its cutoff."}, "notes": ["Our DFT code strained the relaxed crystal, in PBE."], "structure": {"cell": {"a": 3.119, "c": 13.94}, "sites": [["Nb", "4f", "1/3", "2/3", 0.5888], ["Al", "2c", "1/3", "2/3", 0.25], ["C", "2a", 0, 0, 0]], "relaxed_in": "PBE", "starting_structure": "a calculated one from the Materials Project"}, "values": {"bulk_modulus_in_GPa": 174, "shear_modulus_in_GPa": 115, "Young's_modulus_in_GPa": 284}, "notes_on_the_results": {"notes": ["Elastic constants in GPa (atoms relaxed under strains of about 2%, x along a and y in the plane of a and b): C₁₁ = 313, C₁₂ = 90.7, C₁₃ = 117, C₃₃ = 292, C₄₄ = 139.", "A polycrystal, by Hill's mean: bulk modulus 174 GPa, shear modulus 115 GPa, Young's modulus 284 GPa, Poisson's ratio 0.23."]}, "run_times": {"this_calculation": ["Our DFT code, PBE relaxation in a fixed cell for the elastic constants, 4 runs (8 atoms, 2,420 k-points): from 6 s (3 steps) to 54 s (5 steps) on 16 vCPUs, summing to 91 s."]}}